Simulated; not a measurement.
{"subject": "A step of wet etching: the Si–O bond of Si(OH)₂–O in the ring Si(OH)₂O(SiH₂O)₂, attacked in water by H₃PO₄ with H₃O⁺, with 3 further water molecules", "context": "The cluster is a free molecule that stands for one site of strained SiO₂, with no lattice to hold it. The etchant is met in hot phosphoric acid. Clusters and etchants are crossed systematically, so this needn't be a workable etch, and one step's rate isn't a film's etch rate.", "cluster_smiles": "O[Si:1]1(O)O[SiH2]O[SiH2][O:2]1", "etchant_smiles": "[OH:3]P(O)(O)=O.[OH3+]", "numbered_atoms": "1 is the centre, 2 leaves it, and 3 or an atom like it attacks. Protons on N, O, S and halogens are free to move, so the names are of the starting forms.", "total_charge": 1, "method": {"search": "A learned potential (OrbMol-v2), with a correction for the solvent that we fitted to DFT, searched at random for the complexes, intermediates and saddles, with protons passing directly or by way of the other molecules. It kept only paths on which the named etchant breaks the named bond, though a water may bind the centre too, and which leave the cluster's other bonds whole. So an attack by another of the molecules, on another bond or on a capping group may be faster. Most of that search ran on a quicker network that we taught to copy the potential, which then refined the lowest. All structures are closed shells, so no path by way of radicals, or of the solid's own electrons and holes, was searched.", "structures_and_vibrations": "B3LYP-D4 in PySCF, in a C-PCM continuum of water with SMD's radii (but at least 2 Å for metals), then converged the lowest candidates, followed each saddle downhill to both its ends by relaxations in short steps, and gave the vibrations, by differences of its forces. Its basis is def2-SVP on H to F, and def2-TZVP on heavier atoms without the main groups' f functions, with diffuse functions on N, chalcogens and halogens. Every structure, vibration and energy here is from DFT or beyond. ", "energies": "Final energies are single points by PySCF, in the def2-TZVPD basis with density fitting, in SMD's continuum of water at 25 °C, with SMD18's radii for Br and I and at least 2 Å for each metal. Elements past Kr have def2's scalar-relativistic core potentials, and there is no other relativity, no spin–orbit coupling and no counterpoise correction. The second continuum is C-PCM, with 1.2 times the van der Waals radii (1.32 Å for H, and at least 2.4 Å for metals) and no surface tensions. The values in a vacuum are on the same structures. There most ions with two or more negative charges don't bind their last electrons, which only the basis holds in. CCSD(T) is a composite estimate of its basis limit in a vacuum, with ωB97M-V's solvation energy added: Hartree–Fock in quadruple zeta, MP2's correlation extrapolated from triple and quadruple zeta (both by PySCF), and Psi4's DLPNO-CCSD(T) less its local MP2 in triple zeta, with its normal cut-offs, but for a tight one on pairs and looser ones on triples. The bases are jun-cc-pV(n+d)Z for H, B to F and Al to Cl, cc-pwCVnZ for the d block, and aug-cc-pwCVnZ less its highest diffuse shell for the heavier p block, with core potentials from Cu on. The d block's outer cores and the heavier p block's d shells are correlated, and other cores are frozen. On 14 small reactions of ours, the local approximation was 0.014 eV (0.6% of their mean size) from canonical CCSD(T) on average, and at most 0.04 eV (3%), and bound every complex a little too weakly.", "charges_and_bond_orders": "Charges, Wiberg's bond orders (both in intrinsic atomic orbitals) and frontier levels are ωB97M-V's in SMD. Atoms are numbered by their lines in that point's own structure, and angles are in degrees.", "free_energies": "A free energy adds to each method's energy the zero-point and thermal terms of a rigid rotor and harmonic oscillator, with Grimme's free-rotor entropy for soft modes, at 1 mol/L. Each state is the lowest arrangement that was found for it, with no symmetry number or entropy of conformers, so values are for one bond. Changes of conformer and of hydrogen bonds, the moves of protons away from an intermediate's centre or within the reactants' and products' complexes, and a metal's uptake of water are all taken to be fast.", "barriers_and_rates": "The barrier is the largest rise in free energy along the path, from the separate reactants, their complex, or any intermediate that is reached before that rise's top. B3LYP-D4, with estimated thermal terms, judges which minima off the path are so reached. But where such a minimum seemed deep enough to raise the barrier, and its way in lay within about 30 kJ/mol of that top, ωB97M-V at 25 °C settles it for all methods. Every method's barrier is along the path that is lowest by ωB97M-V, which needn't be its own lowest. Rates are Eyring's, with no tunnelling or recrossing. The continuum is that of pure water at 25 °C at every temperature, which is a rough stand-in for a hot or concentrated bath, and its own entropy is counted in the energy. Bringing molecules together costs a gas's entropy here, so a barrier from the separate reactants probably grows too fast with temperature, by roughly 15 kJ/mol in 100 K, and these rates give no reliable activation energy."}, "known_errors": "These calculations missed their check against measurements, in every method. On 31 measured rates of molecules in water, ωB97M-V's barriers are 13 kJ/mol (17%) off on average, which is over a hundredfold in rate. It orders 49 of 53 clearly different pairs of molecules' rates rightly, but its differences are about as far off as the measured ones are large. Against 19 etch rates of Si, Ge and their compounds, each taken as one site's barrier, it's 27 kJ/mol (30%) off, and orders only 16 of 21 clear pairs rightly, so it doesn't predict selectivities. Its 22 activation energies are 30 kJ/mol (51%) too low on average. No molecule tested an oxidation, fluoride's attack on Si, or any bond of Si or Ge but Si–O, and nothing tested HfO₂, ZrO₂, a low-k film or any III–V compound but AlN. For Si–O bonds, ωB97M-V's barriers are 13 kJ/mol (19%) too high on average for four methylsiloxanes with H₃O⁺ and OH⁻, but 30 (30%) too low against six etch rates of silica. In our own tests, three new searches in place of the one, with an earlier and less thorough way of following them up, moved 102 barriers by 4 kJ/mol (6%) on average, 13 of them by over 10, and by at most 26. Converging and vibrating the structures again in a triple-zeta basis on every atom moved 21 smaller cases' barriers by 1.2 kJ/mol (1.4%) on average, and by at most 4. The forces leave out the grid's response. Adding it, on a finer grid, moved 34 structures' free energies by 0.3 kJ/mol on average (0.4% of a typical barrier), and by at most 3.", "separate_reactants": {"about": "The zero of every level is the cluster alone at 1 mol/L, and the etchant together with its waters at 1 mol/L, each in the continuum. That leaves out the coming together of H₃PO₄ and H₃O⁺ from a dilute bath, whose free energy is +10 kJ/mol by ωB97M-V at 1 mol/L, from three waters round each. The etchant's waters are arranged as in a further search, for forms with fewer hydrogen bonds, whose softer vibrations lower the free energy. ", "cluster": {"centre": "Si2", "centre's_charge": 1.96, "centre's_neighbours": [{"atoms": "Si2–O8", "group": "O(Si), which leaves", "length_ang": 1.639, "bond_order": 0.71, "charge": -1.02, "hydrogen_bonds_accepted": 0}, {"atoms": "Si2–O1", "group": "OH", "length_ang": 1.625, "bond_order": 0.77, "charge": -0.91, "hydrogen_bonds_accepted": 0, "angle_from_the_leaving_atom": 112}, {"atoms": "Si2–O3", "group": "OH", "length_ang": 1.625, "bond_order": 0.77, "charge": -0.91, "hydrogen_bonds_accepted": 0, "angle_from_the_leaving_atom": 112}, {"atoms": "Si2–O4", "group": "O(Si)", "length_ang": 1.639, "bond_order": 0.71, "charge": -1.02, "hydrogen_bonds_accepted": 0, "angle_from_the_leaving_atom": 106}], "highest_filled_eV": -10.869, "lowest_empty_eV": 0.649}, "etchant_with_its_waters": {"molecules": "H₄PO₄⁺ + 4 H₂O", "highest_filled_eV": -12.009, "imaginary_modes_counted_as_real_per_cm": ["22i"]}}, "mechanism": "associative: the centre takes a new group, and the bond breaks afterwards", "lowest_path_found": [{"point": "the reactants' complex", "molecules": "Si₃H₆O₅ + H₃PO₄ + H₃O⁺ + 3 H₂O", "free_energy_at_25_C_kJ_per_mol": {"ωB97M-V": 36.8, "PBE0-D3(BJ)": 27.9, "r²SCAN-D4": 29.8, "LC-ωPBE-D3(BJ)": 39.2, "ωB97M-V in C-PCM": 52.3}, "energy_without_thermal_terms_by_ωB97M-V_kJ_per_mol": -56.6, "centre": "Si2", "centre's_charge": 1.95, "centre's_neighbours": [{"atoms": "Si2–O8", "group": "O(Si), which leaves", "length_ang": 1.654, "bond_order": 0.68, "charge": -1.01, "hydrogen_bonds_accepted": 1}, {"atoms": "Si2–O1", "group": "OH", "length_ang": 1.608, "bond_order": 0.81, "charge": -0.92, "hydrogen_bonds_accepted": 0, "angle_from_the_leaving_atom": 113}, {"atoms": "Si2–O3", "group": "OH", "length_ang": 1.635, "bond_order": 0.73, "charge": -0.88, "hydrogen_bonds_accepted": 1, "angle_from_the_leaving_atom": 109}, {"atoms": "Si2–O4", "group": "O(Si)", "length_ang": 1.631, "bond_order": 0.73, "charge": -1.01, "hydrogen_bonds_accepted": 0, "angle_from_the_leaving_atom": 106}]}, {"point": "saddle 1", "what": "Between the two ends of its descents, Si2–O13 forms.", "unstable_mode_per_cm": "84i", "that_mode_mostly_changes": ["Si2–O13"], "free_energy_at_25_C_kJ_per_mol": {"ωB97M-V": 68.1, "PBE0-D3(BJ)": 67.4, "r²SCAN-D4": 67.4, "LC-ωPBE-D3(BJ)": 70.6, "ωB97M-V in C-PCM": 82.7}, "energy_without_thermal_terms_by_ωB97M-V_kJ_per_mol": -27.1, "centre": "Si2", "centre's_charge": 1.89, "centre's_neighbours": [{"atoms": "Si2–O8", "group": "O(Si), which leaves", "length_ang": 1.687, "bond_order": 0.63, "charge": -1.03, "hydrogen_bonds_accepted": 0}, {"atoms": "Si2–O1", "group": "OH", "length_ang": 1.64, "bond_order": 0.77, "charge": -0.9, "hydrogen_bonds_accepted": 0, "angle_from_the_leaving_atom": 97}, {"atoms": "Si2–O3", "group": "OH", "length_ang": 1.67, "bond_order": 0.68, "charge": -0.84, "hydrogen_bonds_accepted": 1, "angle_from_the_leaving_atom": 97}, {"atoms": "Si2–O4", "group": "O(Si)", "length_ang": 1.661, "bond_order": 0.67, "charge": -1.01, "hydrogen_bonds_accepted": 1, "angle_from_the_leaving_atom": 99}, {"atoms": "Si2–O13", "group": "O(P)", "length_ang": 2.148, "bond_order": 0.27, "charge": -0.98, "hydrogen_bonds_accepted": 0, "angle_from_the_leaving_atom": 176}]}, {"point": "intermediate 1", "what": "an adduct", "molecules": "Si₃H₉PO₉ + H₃O⁺ + 3 H₂O", "free_energy_at_25_C_kJ_per_mol": {"ωB97M-V": 59.5, "PBE0-D3(BJ)": 57.2, "r²SCAN-D4": 54.6, "LC-ωPBE-D3(BJ)": 60.4, "ωB97M-V in C-PCM": 65.0}, "energy_without_thermal_terms_by_ωB97M-V_kJ_per_mol": -38.8, "centre": "Si2", "centre's_charge": 1.86, "centre's_neighbours": [{"atoms": "Si2–O8", "group": "O(Si), which leaves", "length_ang": 1.669, "bond_order": 0.68, "charge": -1.01, "hydrogen_bonds_accepted": 0}, {"atoms": "Si2–O1", "group": "OH", "length_ang": 1.686, "bond_order": 0.67, "charge": -0.85, "hydrogen_bonds_accepted": 1, "angle_from_the_leaving_atom": 120}, {"atoms": "Si2–O3", "group": "OH", "length_ang": 1.69, "bond_order": 0.66, "charge": -0.85, "hydrogen_bonds_accepted": 2, "angle_from_the_leaving_atom": 119}, {"atoms": "Si2–O4", "group": "O(Si)", "length_ang": 1.721, "bond_order": 0.6, "charge": -1.03, "hydrogen_bonds_accepted": 0, "angle_from_the_leaving_atom": 97}, {"atoms": "Si2–O9", "group": "O(P)", "length_ang": 1.861, "bond_order": 0.42, "charge": -0.96, "hydrogen_bonds_accepted": 0, "angle_from_the_leaving_atom": 88}]}, {"point": "saddle 2", "what": "Between the two ends of its descents, H32 moves from O16 to O15 and H35 moves from O17 to O3.", "unstable_mode_per_cm": "433i", "that_mode_mostly_changes": ["O17–H35", "O3–H35"], "free_energy_at_25_C_kJ_per_mol": {"ωB97M-V": 75.6, "PBE0-D3(BJ)": 67.2, "r²SCAN-D4": 62.6, "LC-ωPBE-D3(BJ)": 71.7, "ωB97M-V in C-PCM": 86.3}, "energy_without_thermal_terms_by_ωB97M-V_kJ_per_mol": -14.0, "centre": "Si2", "centre's_charge": 1.89, "centre's_neighbours": [{"atoms": "Si2–O8", "group": "O(Si), which leaves", "length_ang": 1.68, "bond_order": 0.67, "charge": -1.0, "hydrogen_bonds_accepted": 1}, {"atoms": "Si2–O1", "group": "OH", "length_ang": 1.681, "bond_order": 0.67, "charge": -0.84, "hydrogen_bonds_accepted": 1, "angle_from_the_leaving_atom": 121}, {"atoms": "Si2–O3", "group": "OH₂", "length_ang": 1.732, "bond_order": 0.57, "charge": -0.74, "hydrogen_bonds_accepted": 0, "angle_from_the_leaving_atom": 119}, {"atoms": "Si2–O4", "group": "O(Si)", "length_ang": 1.718, "bond_order": 0.6, "charge": -1.03, "hydrogen_bonds_accepted": 0, "angle_from_the_leaving_atom": 96}, {"atoms": "Si2–O9", "group": "O(P)", "length_ang": 1.776, "bond_order": 0.5, "charge": -0.98, "hydrogen_bonds_accepted": 0, "angle_from_the_leaving_atom": 91}], "other_changing_bonds": [{"atoms": "O3–H35", "length_ang": 1.172, "bond_order": 0.44}, {"atoms": "O15–H32", "length_ang": 1.363, "bond_order": 0.29}, {"atoms": "O16–H32", "length_ang": 1.095, "bond_order": 0.54}, {"atoms": "O17–H35", "length_ang": 1.243, "bond_order": 0.38}]}, {"point": "intermediate 2", "what": "an adduct", "molecules": "Si₃H₉PO₉ + H₃O⁺ + 3 H₂O", "free_energy_at_25_C_kJ_per_mol": {"ωB97M-V": 63.6, "PBE0-D3(BJ)": 61.2, "r²SCAN-D4": 60.9, "LC-ωPBE-D3(BJ)": 63.0, "ωB97M-V in C-PCM": 79.4}, "energy_without_thermal_terms_by_ωB97M-V_kJ_per_mol": -37.1, "centre": "Si2", "centre's_charge": 1.89, "centre's_neighbours": [{"atoms": "Si2–O8", "group": "O(Si), which leaves", "length_ang": 1.727, "bond_order": 0.59, "charge": -1.01, "hydrogen_bonds_accepted": 1}, {"atoms": "Si2–O1", "group": "OH", "length_ang": 1.645, "bond_order": 0.76, "charge": -0.9, "hydrogen_bonds_accepted": 0, "angle_from_the_leaving_atom": 96}, {"atoms": "Si2–O3", "group": "OH₂", "length_ang": 1.992, "bond_order": 0.34, "charge": -0.69, "hydrogen_bonds_accepted": 0, "angle_from_the_leaving_atom": 175}, {"atoms": "Si2–O4", "group": "O(Si)", "length_ang": 1.645, "bond_order": 0.7, "charge": -1.01, "hydrogen_bonds_accepted": 0, "angle_from_the_leaving_atom": 98}, {"atoms": "Si2–O9", "group": "O(P)", "length_ang": 1.679, "bond_order": 0.61, "charge": -0.97, "hydrogen_bonds_accepted": 0, "angle_from_the_leaving_atom": 95}]}, {"point": "saddle 3", "what": "Between the two ends of its descents, Si2–O8 breaks, H25 moves from O11 to O8 and H30 moves from O1 to O15.", "unstable_mode_per_cm": "588i", "that_mode_mostly_changes": ["O11–H25", "O8–H25"], "free_energy_at_25_C_kJ_per_mol": {"ωB97M-V": 77.3, "PBE0-D3(BJ)": 69.2, "r²SCAN-D4": 68.2, "LC-ωPBE-D3(BJ)": 73.1, "ωB97M-V in C-PCM": 77.0}, "energy_without_thermal_terms_by_ωB97M-V_kJ_per_mol": -5.8, "centre": "Si2", "centre's_charge": 1.89, "centre's_neighbours": [{"atoms": "Si2–O8", "group": "OH(Si), which leaves", "length_ang": 1.897, "bond_order": 0.43, "charge": -0.9, "hydrogen_bonds_accepted": 0}, {"atoms": "Si2–O1", "group": "OH₂", "length_ang": 1.818, "bond_order": 0.46, "charge": -0.71, "hydrogen_bonds_accepted": 0, "angle_from_the_leaving_atom": 178}, {"atoms": "Si2–O3", "group": "OH", "length_ang": 1.639, "bond_order": 0.77, "charge": -0.89, "hydrogen_bonds_accepted": 0, "angle_from_the_leaving_atom": 92}, {"atoms": "Si2–O4", "group": "O(Si)", "length_ang": 1.634, "bond_order": 0.72, "charge": -1.01, "hydrogen_bonds_accepted": 0, "angle_from_the_leaving_atom": 92}, {"atoms": "Si2–O9", "group": "O(P)", "length_ang": 1.677, "bond_order": 0.62, "charge": -0.97, "hydrogen_bonds_accepted": 0, "angle_from_the_leaving_atom": 89}], "other_changing_bonds": [{"atoms": "O1–H30", "length_ang": 1.026, "bond_order": 0.65}, {"atoms": "O8–H25", "length_ang": 1.166, "bond_order": 0.45}, {"atoms": "O11–H25", "length_ang": 1.257, "bond_order": 0.37}, {"atoms": "O15–H30", "length_ang": 1.543, "bond_order": 0.18}]}, {"point": "the products' complex", "molecules": "Si₃H₉PO₉ + H₃O⁺ + 3 H₂O", "free_energy_at_25_C_kJ_per_mol": {"ωB97M-V": 23.2, "PBE0-D3(BJ)": 11.5, "r²SCAN-D4": 14.0, "LC-ωPBE-D3(BJ)": 20.4, "ωB97M-V in C-PCM": 32.9}, "energy_without_thermal_terms_by_ωB97M-V_kJ_per_mol": -65.3, "centre": "Si2", "centre's_charge": 1.97, "centre's_neighbours": [{"atoms": "Si2–O8", "group": "OH(Si), which leaves", "length_ang": 3.972, "bond_order": 0, "charge": -0.87, "hydrogen_bonds_accepted": 1}, {"atoms": "Si2–O1", "group": "OH", "length_ang": 1.612, "bond_order": 0.81, "charge": -0.92, "hydrogen_bonds_accepted": 0}, {"atoms": "Si2–O3", "group": "OH", "length_ang": 1.634, "bond_order": 0.74, "charge": -0.88, "hydrogen_bonds_accepted": 1}, {"atoms": "Si2–O4", "group": "O(Si)", "length_ang": 1.606, "bond_order": 0.74, "charge": -1.01, "hydrogen_bonds_accepted": 0}, {"atoms": "Si2–O9", "group": "O(P)", "length_ang": 1.65, "bond_order": 0.65, "charge": -0.97, "hydrogen_bonds_accepted": 0}]}], "barrier": {"at_25_C_kJ_per_mol": {"ωB97M-V": 77.3, "PBE0-D3(BJ)": 69.2, "r²SCAN-D4": 68.2, "LC-ωPBE-D3(BJ)": 73.1, "ωB97M-V in C-PCM": 86.3}, "range_over_the_methods_kJ_per_mol": 18.1, "that_range_as_percent_of_ωB97M-V's_barrier": 23, "by_ωB97M-V_it_runs": "from the separate reactants to saddle 3", "its_parts_by_ωB97M-V_kJ_per_mol": {"energy_in_a_vacuum": -11.9, "the_continuum": 6.1, "zero_point_energy": 12.8, "thermal_enthalpy": -7.8, "minus_T_times_entropy": 78.0}, "the_same_rise_by_the_structures'_B3LYP-D4_kJ_per_mol": 62.4}, "rates": [{"celsius": 25, "barrier_by_ωB97M-V_kJ_per_mol": 77.3, "log10_of_the_rate_per_second_with_1_mol_per_L_of_etchant_with_its_parts_together": {"ωB97M-V": -0.7, "PBE0-D3(BJ)": 0.7, "r²SCAN-D4": 0.9, "LC-ωPBE-D3(BJ)": 0.0, "ωB97M-V in C-PCM": -2.3}}, {"celsius": 80, "barrier_by_ωB97M-V_kJ_per_mol": 90.9, "log10_of_the_rate_per_second_with_1_mol_per_L_of_etchant_with_its_parts_together": {"ωB97M-V": -0.6, "PBE0-D3(BJ)": 0.6, "r²SCAN-D4": 0.8, "LC-ωPBE-D3(BJ)": 0.0, "ωB97M-V in C-PCM": -2.1}}, {"celsius": 160, "barrier_by_ωB97M-V_kJ_per_mol": 111.3, "log10_of_the_rate_per_second_with_1_mol_per_L_of_etchant_with_its_parts_together": {"ωB97M-V": -0.5, "PBE0-D3(BJ)": 0.6, "r²SCAN-D4": 0.7, "LC-ωPBE-D3(BJ)": 0.0, "ωB97M-V in C-PCM": -1.8}}], "another_path": {"mechanism": "associative: the centre takes a new group, and the bond breaks afterwards", "points": ["the reactants' complex", "saddle 1", "intermediate 1", "saddle 2", "intermediate 2", {"point": "saddle 4", "what": "Between the two ends of its descents, H25 moves from O11 to O8 and H28 moves from O14 to O13.", "unstable_mode_per_cm": "532i", "that_mode_mostly_changes": ["O11–H25", "O8–H25"], "free_energy_at_25_C_kJ_per_mol": {"ωB97M-V": 76.4, "PBE0-D3(BJ)": 68.3, "r²SCAN-D4": 67.7, "LC-ωPBE-D3(BJ)": 71.8, "ωB97M-V in C-PCM": 77.0}, "energy_without_thermal_terms_by_ωB97M-V_kJ_per_mol": -7.5, "note": "By ωB97M-V, with the thermal terms, it lies under a neighbouring minimum, and so is no barrier from that side.", "centre": "Si2", "centre's_charge": 1.89, "centre's_neighbours": [{"atoms": "Si2–O8", "group": "OH(Si), which leaves", "length_ang": 1.865, "bond_order": 0.44, "charge": -0.89, "hydrogen_bonds_accepted": 0}, {"atoms": "Si2–O1", "group": "OH₂", "length_ang": 1.837, "bond_order": 0.45, "charge": -0.71, "hydrogen_bonds_accepted": 0, "angle_from_the_leaving_atom": 177}, {"atoms": "Si2–O3", "group": "OH", "length_ang": 1.64, "bond_order": 0.77, "charge": -0.89, "hydrogen_bonds_accepted": 0, "angle_from_the_leaving_atom": 89}, {"atoms": "Si2–O4", "group": "O(Si)", "length_ang": 1.637, "bond_order": 0.71, "charge": -1.01, "hydrogen_bonds_accepted": 0, "angle_from_the_leaving_atom": 93}, {"atoms": "Si2–O9", "group": "O(P)", "length_ang": 1.677, "bond_order": 0.63, "charge": -0.97, "hydrogen_bonds_accepted": 0, "angle_from_the_leaving_atom": 89}], "other_changing_bonds": [{"atoms": "O8–H25", "length_ang": 1.158, "bond_order": 0.46}, {"atoms": "O11–H25", "length_ang": 1.266, "bond_order": 0.36}, {"atoms": "O13–H28", "length_ang": 1.054, "bond_order": 0.6}, {"atoms": "O14–H28", "length_ang": 1.454, "bond_order": 0.23}]}, {"point": "intermediate 3", "what": "an adduct", "molecules": "Si₃H₁₀PO₉⁺ + 4 H₂O", "free_energy_at_25_C_kJ_per_mol": {"ωB97M-V": 81.7, "PBE0-D3(BJ)": 76.4, "r²SCAN-D4": 77.4, "LC-ωPBE-D3(BJ)": 79.3, "ωB97M-V in C-PCM": 82.9}, "energy_without_thermal_terms_by_ωB97M-V_kJ_per_mol": -8.2, "centre": "Si2", "centre's_charge": 1.9, "centre's_neighbours": [{"atoms": "Si2–O8", "group": "OH(Si), which leaves", "length_ang": 1.95, "bond_order": 0.38, "charge": -0.85, "hydrogen_bonds_accepted": 0}, {"atoms": "Si2–O1", "group": "OH₂", "length_ang": 1.81, "bond_order": 0.48, "charge": -0.72, "hydrogen_bonds_accepted": 0, "angle_from_the_leaving_atom": 178}, {"atoms": "Si2–O3", "group": "OH", "length_ang": 1.636, "bond_order": 0.77, "charge": -0.89, "hydrogen_bonds_accepted": 0, "angle_from_the_leaving_atom": 86}, {"atoms": "Si2–O4", "group": "O(Si)", "length_ang": 1.63, "bond_order": 0.72, "charge": -1.01, "hydrogen_bonds_accepted": 0, "angle_from_the_leaving_atom": 91}, {"atoms": "Si2–O9", "group": "O(P)", "length_ang": 1.661, "bond_order": 0.65, "charge": -0.97, "hydrogen_bonds_accepted": 0, "angle_from_the_leaving_atom": 88}]}, {"point": "saddle 5", "what": "Between the two ends of its descents, Si2–O8 breaks and H30 moves from O1 to O15.", "unstable_mode_per_cm": "131i", "that_mode_mostly_changes": ["Si2–O8"], "free_energy_at_25_C_kJ_per_mol": {"ωB97M-V": 83.4, "PBE0-D3(BJ)": 79.0, "r²SCAN-D4": 79.6, "LC-ωPBE-D3(BJ)": 82.9, "ωB97M-V in C-PCM": 87.5}, "energy_without_thermal_terms_by_ωB97M-V_kJ_per_mol": -3.8, "centre": "Si2", "centre's_charge": 1.92, "centre's_neighbours": [{"atoms": "Si2–O8", "group": "OH(Si), which leaves", "length_ang": 2.216, "bond_order": 0.24, "charge": -0.86, "hydrogen_bonds_accepted": 0}, {"atoms": "Si2–O1", "group": "OH₂", "length_ang": 1.756, "bond_order": 0.53, "charge": -0.73, "hydrogen_bonds_accepted": 0, "angle_from_the_leaving_atom": 178}, {"atoms": "Si2–O3", "group": "OH", "length_ang": 1.626, "bond_order": 0.78, "charge": -0.89, "hydrogen_bonds_accepted": 0, "angle_from_the_leaving_atom": 82}, {"atoms": "Si2–O4", "group": "O(Si)", "length_ang": 1.613, "bond_order": 0.75, "charge": -1.01, "hydrogen_bonds_accepted": 0, "angle_from_the_leaving_atom": 87}, {"atoms": "Si2–O9", "group": "O(P)", "length_ang": 1.64, "bond_order": 0.68, "charge": -0.97, "hydrogen_bonds_accepted": 0, "angle_from_the_leaving_atom": 83}], "other_changing_bonds": [{"atoms": "O1–H30", "length_ang": 1.053, "bond_order": 0.6}, {"atoms": "O15–H30", "length_ang": 1.452, "bond_order": 0.23}]}, "the products' complex"], "barrier_at_25_C_kJ_per_mol": {"ωB97M-V": 83.4, "PBE0-D3(BJ)": 79.0, "r²SCAN-D4": 79.6, "LC-ωPBE-D3(BJ)": 82.9, "ωB97M-V in C-PCM": 87.5}}, "net_reaction": {"about": "That bond's reaction with the neutral reagent, between separate molecules in the continuum with no explicit water, each at 1 mol/L but for water, which is pure. Against eight measured equilibria, ωB97M-V's net reactions are 28 kJ/mol (109%) too favourable for the four in which HF replaces a borate's OH, and 6 (47%) off on average for the rest.", "smiles": "O=P(O)(O)O + O[Si]1(O)O[SiH2]O[SiH2]O1 >> O=P(O)(O)O[Si](O)(O)O[SiH2]O[SiH2]O", "free_energy_at_25_C_kJ_per_mol": {"ωB97M-V": 13.6, "PBE0-D3(BJ)": 8.9, "r²SCAN-D4": 8.9, "LC-ωPBE-D3(BJ)": 11.2, "CCSD(T)": 16.1, "ωB97M-V in C-PCM": 13.0}, "energy_without_thermal_terms_by_ωB97M-V_kJ_per_mol": -41.7}, "other_saddles_or_held_points": {"about": "These are the structures' own B3LYP-D4 energies, with no thermal terms, above the reactants' complex. None is on the paths above.", "list": [{"between": ["the products' complex", "intermediate 1"], "is_a_saddle": true, "energy_kJ_per_mol": 56.7, "changing_bonds_ang": ["Si–O 1.92", "O–H 1.22", "O–H 1.21"]}, {"between": ["the products' complex", "an adduct"], "is_a_saddle": true, "energy_kJ_per_mol": 58.3, "changing_bonds_ang": ["Si–O 2.21"]}, {"between": ["intermediate 1", "an adduct"], "is_a_saddle": true, "energy_kJ_per_mol": 61.4, "changing_bonds_ang": ["Si–O 1.89", "O–H 1.17", "O–H 1.25"]}]}, "starts_in_the_search": 9407, "series": ["Si(OH)₂ in a ring of O and SiH₂, in which what changes is the ring's size", "Si(OH)₂–O in the ring Si(OH)₂O(SiH₂O)₂ with each etchant"], "structures_ang": {"the separate cluster": ["O 1.630 1.634 1.408", "Si 0.317 0.715 1.139", "O -0.512 0.855 2.529", "O 0.708 -0.841 0.806", "Si 0.437 -1.855 -0.472", "O -0.431 -0.987 -1.577", "Si -1.015 0.557 -1.584", "O -0.547 1.238 -0.152", "H 2.289 1.741 0.706", "H -1.347 0.377 2.639", "H -0.353 -3.014 -0.019", "H 1.727 -2.257 -1.061", "H -0.416 1.307 -2.703", "H -2.487 0.531 -1.656"], "the reactants' complex": ["O 1.517 -1.141 -0.538", "Si 0.950 -1.631 0.885", "O -0.549 -2.240 0.646", "O 1.973 -2.742 1.501", "Si 2.895 -2.855 2.869", "O 2.602 -1.469 3.718", "Si 1.645 -0.156 3.457", "O 0.871 -0.416 2.004", "O 0.082 0.460 -2.115", "P -1.411 0.367 -2.291", "O -1.917 -0.900 -3.017", "O -2.148 0.404 -0.903", "O -1.969 1.519 -3.198", "O 0.655 2.651 -0.903", "O -1.024 3.929 -2.458", "O -0.770 1.642 1.010", "O -1.523 -3.080 -1.798", "H 0.966 -0.570 -1.137", "H -1.104 -2.491 1.401", "H 2.463 -4.023 3.657", "H 4.320 -2.921 2.500", "H 0.632 -0.049 4.521", "H 2.473 1.058 3.344", "H -1.670 0.875 -0.157", "H -1.771 -1.805 -2.523", "H -0.229 0.966 1.476", "H 0.583 1.777 -1.431", "H -1.650 2.438 -2.964", "H 0.066 3.284 -1.429", "H -0.631 4.457 -3.173", "H -1.684 4.507 -2.039", "H -1.242 2.144 1.694", "H 0.148 2.423 -0.053", "H -1.200 -2.839 -0.898", "H -2.348 -3.571 -1.657"], "saddle 1": ["O 2.306 0.224 -1.670", "Si 1.400 0.826 -0.442", "O 1.696 0.374 1.138", "O -0.147 1.308 -0.809", "Si -1.049 2.611 -0.343", "O -0.004 3.870 -0.157", "Si 1.652 3.890 -0.250", "O 2.145 2.339 -0.368", "O -0.846 -1.870 -2.471", "P -0.672 -1.826 -0.929", "O -2.014 -1.243 -0.386", "O -0.552 -3.343 -0.485", "O 0.555 -1.149 -0.428", "O 0.362 -1.139 2.721", "O -0.798 0.468 -3.504", "O 0.592 -3.602 2.116", "O -2.124 -0.499 2.131", "H 2.122 -0.697 -1.901", "H 2.203 1.030 1.643", "H -1.714 2.332 0.946", "H -2.018 2.901 -1.414", "H 2.185 4.512 0.979", "H 2.056 4.653 -1.449", "H -0.836 -0.957 -2.950", "H -2.054 -0.970 0.583", "H -1.304 -3.921 -0.707", "H 0.906 -0.573 2.067", "H 0.483 -2.137 2.475", "H -0.604 -0.902 2.563", "H -0.081 0.591 -4.147", "H -0.515 0.955 -2.704", "H 0.264 -3.677 1.196", "H 1.516 -3.897 2.086", "H -2.293 0.455 2.216", "H -2.818 -0.938 2.652"], "intermediate 1": ["O 1.170 1.300 0.886", "Si -0.054 1.063 -0.249", "O 0.338 0.388 -1.747", "O 0.041 2.680 -0.831", "Si -0.916 3.977 -1.022", "O -2.458 3.512 -0.623", "Si -2.977 2.054 -0.063", "O -1.655 1.116 0.218", "O -0.002 -0.697 0.353", "P -0.988 -1.699 0.899", "O -0.259 -2.957 1.434", "O -1.777 -1.133 2.139", "O -2.017 -2.167 -0.148", "O 1.999 -2.466 2.649", "O 2.506 -1.359 -1.368", "O 2.932 -0.583 1.022", "O -1.325 -1.667 -2.507", "H 1.529 2.201 0.880", "H 0.474 1.055 -2.438", "H -0.909 4.431 -2.429", "H -0.508 5.076 -0.121", "H -3.701 2.235 1.210", "H -3.831 1.412 -1.083", "H -2.123 -0.232 1.991", "H 0.600 -2.796 1.947", "H 2.841 -0.952 0.057", "H 2.578 -3.245 2.715", "H -1.746 -2.018 -1.157", "H 1.884 -2.149 3.562", "H 3.224 -1.160 -1.990", "H 1.755 -0.777 -1.633", "H 2.612 -1.296 1.655", "H 2.259 0.186 1.063", "H -0.668 -0.942 -2.356", "H -0.827 -2.393 -2.914"], "saddle 2": ["O 1.349 1.556 0.196", "Si -0.237 1.316 -0.306", "O -0.554 0.433 -1.763", "O -0.247 2.766 -1.227", "Si -1.049 4.170 -1.365", "O -2.166 4.197 -0.139", "Si -2.454 3.062 1.013", "O -1.525 1.730 0.689", "O -0.116 -0.275 0.475", "P -0.926 -1.364 1.199", "O -2.091 -0.621 1.969", "O -1.417 -2.438 0.283", "O -0.045 -1.944 2.362", "O 1.460 -3.941 1.509", "O 2.222 -2.423 -0.663", "O 2.988 -0.390 0.484", "O -0.287 -1.953 -1.991", "H 1.749 2.375 -0.136", "H -0.638 0.950 -2.581", "H -1.764 4.252 -2.656", "H -0.133 5.317 -1.200", "H -2.079 3.593 2.338", "H -3.871 2.652 0.971", "H -0.808 -2.293 -1.190", "H -2.118 0.325 1.687", "H 3.842 -0.120 0.105", "H 0.959 -4.756 1.338", "H 0.528 -2.726 2.093", "H 2.200 -4.207 2.080", "H 1.428 -2.273 -1.217", "H 1.937 -3.037 0.057", "H 2.627 -1.273 -0.054", "H 2.335 0.394 0.372", "H -0.671 -2.335 -2.797", "H -0.429 -0.719 -1.934"], "intermediate 2": ["O 0.635 2.490 -1.372", "Si 0.179 1.281 -0.354", "O -1.650 1.917 -0.823", "O -0.226 1.586 1.211", "Si 0.446 1.506 2.707", "O 1.845 0.646 2.568", "Si 2.634 0.139 1.208", "O 1.769 0.664 -0.082", "O -0.406 -0.147 -1.016", "P -0.634 -1.633 -0.605", "O -0.441 -1.732 0.945", "O -2.133 -1.930 -0.955", "O 0.275 -2.579 -1.303", "O -2.497 -0.948 2.379", "O 3.004 0.112 -2.484", "O 1.837 -1.979 -3.180", "O -3.451 0.132 0.044", "H -3.027 -1.693 2.706", "H -1.855 2.824 -0.541", "H -0.475 0.802 3.618", "H 0.744 2.869 3.188", "H 2.720 -1.334 1.221", "H 3.980 0.746 1.171", "H -2.763 -1.201 -0.661", "H -1.213 -1.431 1.526", "H 1.187 -2.232 -2.407", "H 2.588 0.377 -1.628", "H -3.284 -0.112 0.986", "H -2.272 -0.426 3.167", "H 1.595 2.606 -1.444", "H 2.345 -1.088 -2.907", "H 2.837 0.846 -3.098", "H 2.494 -2.693 -3.266", "H -2.382 1.332 -0.477", "H -4.405 0.285 -0.044"], "saddle 3": ["O 1.692 0.900 -0.642", "Si -0.114 0.926 -0.847", "O 0.105 1.178 -2.452", "O -0.206 2.131 0.252", "Si -1.218 3.161 1.029", "O -2.653 3.111 0.211", "Si -3.117 2.124 -1.017", "O -1.999 0.874 -1.052", "O -0.160 -0.651 -0.280", "P -1.153 -1.824 -0.003", "O -2.545 -1.374 -0.395", "O -0.741 -3.044 -0.866", "O -0.983 -2.206 1.483", "O -0.202 -0.341 2.963", "O 2.873 -1.066 -1.797", "O 1.802 -3.509 -0.887", "O 2.173 0.688 1.949", "H 1.963 0.860 0.325", "H -0.683 1.140 -3.014", "H -0.665 4.526 0.961", "H -1.423 2.711 2.417", "H -4.435 1.528 -0.744", "H -3.060 2.858 -2.293", "H 0.249 -3.291 -0.848", "H -2.399 -0.188 -0.784", "H 2.058 -4.258 -1.450", "H 0.662 0.015 2.640", "H -0.665 -1.436 2.129", "H -0.049 -0.619 3.880", "H 2.172 0.130 -1.120", "H 2.495 -1.927 -1.504", "H 2.759 -1.048 -2.760", "H 2.152 -3.721 -0.005", "H 2.390 1.537 2.370", "H 2.925 0.107 2.150"], "the products' complex": ["O -2.574 1.245 0.295", "Si -1.017 1.198 -0.118", "O -0.437 2.722 -0.230", "O -0.761 0.360 -1.464", "Si -0.399 -0.723 -2.633", "O -0.833 -2.225 -2.164", "Si -1.147 -3.375 -1.045", "O -1.660 -2.691 0.372", "O -0.111 0.561 1.105", "P 0.853 -0.599 1.552", "O 1.792 -0.095 2.595", "O 1.520 -1.160 0.264", "O -0.023 -1.751 2.123", "O 3.057 0.456 -0.948", "O 2.277 2.893 0.110", "O 2.694 2.233 2.522", "O -3.849 -1.139 0.371", "H -3.095 0.401 0.318", "H -0.868 3.368 -0.811", "H -1.180 -0.375 -3.835", "H 1.053 -0.686 -2.892", "H 0.084 -4.110 -0.705", "H -2.201 -4.250 -1.596", "H 2.152 -0.512 -0.246", "H -2.504 -2.159 0.384", "H 2.189 2.799 3.132", "H 2.810 1.366 -0.655", "H -0.690 -2.153 1.468", "H 2.889 0.436 -1.904", "H 1.306 2.974 -0.054", "H 2.684 3.719 -0.198", "H 2.307 1.257 2.580", "H 2.528 2.570 1.554", "H -4.425 -1.298 -0.396", "H -4.420 -1.258 1.148"], "saddle 4": ["O 1.626 0.819 -0.761", "Si -0.210 0.851 -0.842", "O -0.197 1.151 -2.454", "O -0.210 2.057 0.265", "Si -1.188 3.169 0.971", "O -2.609 3.154 0.124", "Si -3.157 2.063 -0.976", "O -2.072 0.785 -0.905", "O -0.193 -0.733 -0.291", "P -1.159 -1.863 0.190", "O -2.582 -1.398 -0.034", "O -0.887 -3.139 -0.647", "O -0.796 -2.174 1.657", "O 0.082 -0.281 3.047", "O 2.725 -1.256 -1.809", "O 1.628 -3.689 -0.884", "O 2.294 0.861 1.793", "H 1.964 0.870 0.185", "H 0.663 1.351 -2.853", "H -0.576 4.505 0.862", "H -1.438 2.782 2.372", "H -4.474 1.532 -0.589", "H -3.139 2.659 -2.321", "H 0.090 -3.423 -0.718", "H -2.463 -0.234 -0.519", "H 1.818 -4.423 -1.492", "H -0.579 0.422 3.153", "H -0.450 -1.369 2.243", "H 0.856 0.145 2.606", "H 2.067 -0.001 -1.189", "H 2.642 -1.272 -2.775", "H 2.328 -2.102 -1.499", "H 2.039 -3.943 -0.040", "H 2.457 1.760 2.122", "H 3.100 0.363 2.009"], "intermediate 3": ["O 1.592 0.798 -0.754", "Si -0.215 0.834 -0.849", "O -0.235 1.175 -2.449", "O -0.279 2.010 0.277", "Si -1.237 3.166 0.940", "O -2.641 3.170 0.067", "Si -3.229 2.101 -1.028", "O -2.161 0.792 -0.959", "O -0.270 -0.747 -0.344", "P -1.220 -1.903 0.133", "O -2.647 -1.500 -0.062", "O -0.882 -3.161 -0.721", "O -0.798 -2.222 1.591", "O 0.082 -0.323 3.006", "O 2.608 -1.238 -1.902", "O 1.678 -3.647 -0.827", "O 2.296 0.858 1.771", "H 1.939 0.849 0.193", "H 0.620 1.377 -2.860", "H -0.587 4.481 0.810", "H -1.521 2.814 2.343", "H -4.552 1.592 -0.637", "H -3.185 2.683 -2.377", "H 0.100 -3.415 -0.749", "H -2.534 -0.121 -0.629", "H 1.920 -4.409 -1.380", "H -0.584 0.374 3.116", "H -0.456 -1.425 2.170", "H 0.855 0.115 2.578", "H 2.042 -0.016 -1.200", "H 2.317 -2.091 -1.501", "H 3.577 -1.262 -1.895", "H 2.048 -3.841 0.051", "H 2.448 1.761 2.096", "H 3.111 0.372 1.980"], "saddle 5": ["O 1.671 0.719 -0.679", "Si -0.077 0.774 -0.834", "O -0.159 1.135 -2.418", "O -0.292 1.905 0.295", "Si -1.266 3.033 0.990", "O -2.639 3.122 0.084", "Si -3.257 2.117 -1.065", "O -2.283 0.762 -1.052", "O -0.299 -0.795 -0.410", "P -1.218 -1.891 0.248", "O -2.646 -1.468 0.215", "O -0.994 -3.192 -0.580", "O -0.617 -2.160 1.654", "O 0.214 -0.211 3.043", "O 2.829 -1.294 -1.618", "O 1.538 -3.692 -1.006", "O 2.396 1.021 1.785", "H 2.022 0.864 0.267", "H 0.676 1.372 -2.851", "H -0.585 4.339 0.967", "H -1.588 2.589 2.359", "H -4.633 1.722 -0.716", "H -3.148 2.761 -2.384", "H -0.026 -3.447 -0.733", "H -2.621 -0.068 -0.589", "H 1.678 -4.339 -1.719", "H -0.470 0.464 3.176", "H -0.299 -1.342 2.209", "H 0.968 0.256 2.615", "H 2.163 -0.119 -1.085", "H 2.904 -1.259 -2.585", "H 2.352 -2.136 -1.416", "H 1.965 -4.084 -0.225", "H 2.506 1.952 2.041", "H 3.236 0.590 2.017"]}, "run_times": ["search by a learned potential (OrbMol-v2) plus a model of solvation (35 atoms): 1,224 s on 32 vCPUs (AMD EPYC).", "convergence of saddles, with the descents to their ends, by B3LYP-D4 in C-PCM water, in PySCF, 8 runs (35 atoms): 938 to 2,124 s each on 16 vCPUs (AMD EPYC, Intel Xeon).", "relaxation of the lowest candidates by B3LYP-D4 in C-PCM water, in PySCF, 6 runs (35 atoms): 71 to 1,052 s each on 16 vCPUs (AMD EPYC, Intel Xeon).", "vibrations by B3LYP-D4 in C-PCM water, in PySCF, 20 runs (35 atoms): 737 to 1,543 s each on 32 vCPUs (AMD EPYC, Intel Xeon).", "def2-TZVPD single points in PySCF, in four functionals in SMD water, and in ωB97M-V also in C-PCM and a vacuum, 14 runs (35 atoms): 1,355 to 1,903 s each on 8 vCPUs (AMD EPYC, Intel Xeon).", "search by a learned potential (OrbMol-v2) plus a model of solvation, 4 runs (14 to 22 atoms): 96 to 1,065 s each on 16 vCPUs (AMD EPYC, Intel Xeon).", "relaxation of the lowest candidates by B3LYP-D4 in C-PCM water, in PySCF, 4 runs (14 to 22 atoms): 115 to 651 s each on 8 vCPUs (AMD EPYC, Intel Xeon).", "vibrations by B3LYP-D4 in C-PCM water, in PySCF, 4 runs (14 to 22 atoms): 163 to 780 s each on 16 vCPUs (AMD EPYC, Intel Xeon).", "def2-TZVPD single points in PySCF, in four functionals in SMD water, and in ωB97M-V also in C-PCM and a vacuum, 5 runs (8 to 22 atoms): 177 to 923 s each on 4 vCPUs (AMD EPYC, Intel Xeon).", "search by a learned potential (OrbMol-v2) plus a model of solvation (8 atoms): 161 s on 4 vCPUs (AMD EPYC).", "relaxation of the lowest candidates by B3LYP-D4 in C-PCM water, in PySCF (8 atoms): 66 s on 4 vCPUs (AMD EPYC).", "vibrations by B3LYP-D4 in C-PCM water, in PySCF (8 atoms): 79 s on 4 vCPUs (AMD EPYC)."]}